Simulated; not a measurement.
{"formula": "RhPtIn2", "space_group": "P4/mmm", "property": "optical response and colour of a metal", "method": {"name": "r²SCAN", "program": "dft", "known_error": "In our tests on 21 metals, its reflectance near 633 nm missed the measured one by 4 percentage points in the median, but by 19 to 28 in copper, TiN and AuAl₂, and in an earlier test by 38 in VN."}, "notes": ["The spectrum is that of independent particles, without local fields or spin–orbit coupling. The free electrons' damping isn't calculated, but taken as 0.1 eV. The transitions between bands are smeared by 0.1 eV, and their lifetimes, which would smooth peaks and dips, are left out.", "A reflectance is a flat surface's at normal incidence, and the colour is that of its mirror reflection in daylight. They and ε are means over polarisations. The film is free-standing and has that mean ε, and the sunlight is AM1.5G. The sphere is far smaller than the wavelength, and a value for a range is a mean over photon energy.", "The lowest plasmon is taken as the first energy at which ε₁ rises through zero with an ε₂ under 2, or under 5 if that zero is sharp. The strongest peak of energy loss can lie far higher. Over 8 eV ε₁ often grazes zero, so the plasmon can be many eV wide, and another zero could have counted. Its energy hasn't been tested against measurement."], "structure": {"cell": {"a": 3.353, "c": 6.074}, "sites": [["Pt", "1a", 0, 0, 0], ["Rh", "1b", 0, 0, 0.5], ["In", "2h", 0.5, 0.5, 0.2548]], "relaxed_in": "r²SCAN", "starting_structure": "a guess, made by putting other elements into a structure that a learned potential had relaxed, and scaling its cell"}, "values": {"unscreened_plasma_energy_of_free_electrons_eV": 6.15, "least_unscreened_plasma_energy_over_polarisations_eV": 4.16, "polarisation_of_plasmon_and_onset": "across c", "lowest_plasmon_eV": 12.1, "interband_onset_eV": null, "reflectance_percent": {"450 nm": 41, "550 nm": 49, "633 nm": 48, "650 nm": 50}, "permittivity_at_633_nm": {"ε1": -1.3, "ε2": 10}, "interband_ε2": {"0.5 eV": 49, "0.75 eV": 34, "1 eV": 18, "1.25 eV": 11, "1.5 eV": 10, "2 eV": 10, "3 eV": 8.6, "5 eV": 8.7}, "plasmonic_quality_−ε1/ε2_at_633_nm": 0.13, "colour_CIELAB": {"L*": 75, "a*": -3, "b*": 7, "C*": 8}, "sunlight_absorbed_by_an_opaque_piece_percent": 38, "daylight_through_a_10_nm_film_percent": 36, "width_of_hyperbolic_range_eV": 0.0, "absorption_of_a_small_sphere_in_water_um2_per_um3": {"400 to 700 nm": 23, "700 to 1350 nm": 6.6}, "mean_interband_ε2_from_800_to_2500_nm": 22}, "ground_state": {"method": "r²SCAN", "program": "dft", "energy_above_hull_meV_per_atom": 82, "magnetic_order": "none"}, "notes_on_the_results": {"notes": ["The free electrons' plasma energy is 6.15 eV (6.9 across c and 4.2 along c). The plasmon is given for light polarised across c, where the crystal conducts best. That polarisation's ε₁ first rises through zero at 2.92 eV, but with an ε₂ of 7.8 that is too damped to count as a plasmon. The lowest zero that is sharp, or has little loss, is the plasmon at 12.10 eV.", "Up to 8 eV, the mean ε₂ of the transitions between bands has local peaks of 12 at 2.2 eV and 9.9 at 5.7 eV. For light polarised across c, the ε₂ of the transitions between bands is already over 1 at 0.3 eV, the lowest energy that is looked at, so no onset is given. A clear window, in which it stays under 1 just above the plasmon, is looked for only where the plasmon lies under 5 eV.", "At 633 nm, by axis, ε is −3.8 + 9.8i across c and 3.6 + 12i along c. Depending on the polarisation, it reflects 52% across c and 40% along c, a contrast of 11 points by the unrounded values.", "The absorption of a small sphere of it in water has no strong, clear peak between 0.5 and 5 eV. The sphere's plasmon needs ε₁ near −3.5 and a small ε₂.", "From 1.66 eV to 2.92 eV, ε₁ is negative for one polarisation and positive for another, and that is the widest of several such stretches. But to count as hyperbolic it has to be larger in size than ε₂ in both, and no such range is 0.05 eV wide. Within that stretch it comes nearest at 1.99 eV, where ε is −3.2 + 10i across c and 3.9 + 12i along c."]}, "run_times": {"this_property": ["r²SCAN single point with independent-particle optics (4 atoms, 810 k-points, 405-point k-mesh for the optics, 63 bands, k·p interpolation between the k-points): 30 s on 4 vCPUs (AMD EPYC)."]}}